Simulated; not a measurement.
{"formula": "TlAsS2O8", "space_group": "R-3", "property": "electric field gradients and quadrupole couplings", "method": {"name": "r²SCAN", "program": "dft", "known_error": "In our tests on 74 crystals, 83 quadrupole couplings of various elements lay typically 10% from the measured ones, and within 25% four times in five, though small ones can be far off."}, "notes": ["The gradients are for atoms at rest. Vzz is the tensor's principal value of largest size. A coupling is the size of eQVzz/h, for the isotope's tabulated quadrupole moment Q (Stone, IAEA, INDC(NDS)-0833, 2021). A site's number counts its element's sites in the structure's order.", "Spin–orbit coupling is left out, which can move the gradients at and beside Tl. In our tests it moved some heavy elements' by next to nothing, and Bi's in Bi₂Se₃ by over half.", "We haven't compared a gradient at Tl with measurement, so the known error doesn't cover it.", "The remaining notes are on the crystal's structure and ground state.", "The gap in r²SCAN is typically 20 to 30% too narrow, by our tests.", "With spin–orbit coupling a gap in r²SCAN is usually too narrow, so it needn't be nearer the real one than the gap without."], "values": {"sites": {"Tl": {"Vzz_1e21_V_per_m2": 7.15, "asymmetry": 0.0}, "As": {"Vzz_1e21_V_per_m2": 0.65, "asymmetry": 0.0, "Vzz_axis": "along c", "isotope": "75As", "quadrupole_coupling_size_MHz": 4.9, "highest_NQR_line_MHz": 2.45}, "S": {"Vzz_1e21_V_per_m2": -2.58, "asymmetry": 0.0, "isotope": "33S", "quadrupole_coupling_size_MHz": 4.34, "highest_NQR_line_MHz": 2.17}, "O1": {"Vzz_1e21_V_per_m2": 12.6, "asymmetry": 0.0, "isotope": "17O", "quadrupole_coupling_size_MHz": 7.78, "highest_NQR_line_MHz": 2.33}, "O2": {"Vzz_1e21_V_per_m2": 14.6, "asymmetry": 0.32, "isotope": "17O", "quadrupole_coupling_size_MHz": 9.03, "highest_NQR_line_MHz": 2.66}}}, "structure": {"cell": {"a": 4.907, "c": 24.987}, "sites": [["Tl", "3a", 0, 0, 0], ["As", "3b", 0, 0, 0.5], ["S", "6c", 0, 0, 0.2379], ["O", "6c", 0, 0, 0.2961], ["O", "18f", 0.0132, 0.293, 0.2176]], "relaxed_in": "r²SCAN", "starting_structure": "a calculated one from the Alexandria database"}, "ground_state": {"method": "r²SCAN", "program": "dft", "energy_above_hull_meV_per_atom": 45, "magnetic_order": "none"}, "notes_on_the_results": {"notes": ["By Löwdin's projections, As's p orbital along the axis of Vzz holds 0.55 electrons, and the two across it 0.55 each on average. These counts move charge from anions to cations, so they compare only between sites with like neighbours, and to about 0.03 electron. In our tests an imbalance of under 0.2 electron followed the gradient poorly."]}, "run_times": {"this_property": ["r²SCAN single point with electric field gradients (12 atoms, 256 k-points): 18 s on 4 vCPUs (Intel Xeon).", "r²SCAN single point (12 atoms, 256 k-points): 7 s on 4 vCPUs (AMD EPYC).", "Together these used 1.7 vCPU-minutes."]}}